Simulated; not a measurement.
{"formula": "La2Ge2Bi", "space_group": "Cmmm", "property": "optical response and colour of a metal", "method": {"name": "r²SCAN+rVV10", "program": "dft", "known_error": "In our tests on 21 metals, its reflectance near 633 nm missed the measured one by 4 percentage points in the median, but by 19 to 28 in copper, TiN and AuAl₂, and in an earlier test by 38 in VN."}, "notes": ["The spectrum is that of independent particles, without local fields or spin–orbit coupling. The free electrons' damping isn't calculated, but taken as 0.1 eV. The transitions between bands are smeared by 0.1 eV, and their lifetimes, which would smooth peaks and dips, are left out.", "A reflectance is a flat surface's at normal incidence, and the colour is that of its mirror reflection in daylight. They and ε are means over polarisations. The film is free-standing and has that mean ε, and the sunlight is AM1.5G. The sphere is far smaller than the wavelength, and a value for a range is a mean over photon energy. The dip is the lowest clear local minimum from 390 to 750 nm, and its place is only rough.", "r²SCAN+rVV10 misplaces the f levels of La, so the transitions from or to them are unreliable.", "The lowest plasmon is taken as the first energy at which ε₁ rises through zero with an ε₂ under 2, or under 5 if that zero is sharp. The strongest peak of energy loss can lie far higher. Over 8 eV ε₁ often grazes zero, so the plasmon can be many eV wide, and another zero could have counted. Its energy hasn't been tested against measurement."], "structure": {"cell": {"a": 4.144, "b": 14.99, "c": 4.345}, "sites": [["La", "4i", 0, 0.1328, 0], ["Ge", "4j", 0, 0.2995, 0.5], ["Bi", "2c", 0.5, 0, 0.5]], "relaxed_in": "r²SCAN+rVV10", "starting_structure": "a calculated one from the Alexandria database"}, "values": {"unscreened_plasma_energy_of_free_electrons_eV": 3.76, "least_unscreened_plasma_energy_over_polarisations_eV": 2.74, "polarisation_of_plasmon_and_onset": "along c", "lowest_plasmon_eV": 13.64, "interband_onset_eV": null, "reflectance_percent": {"450 nm": 49, "550 nm": 51, "633 nm": 52, "650 nm": 52}, "permittivity_at_633_nm": {"ε1": 2.1, "ε2": 22}, "dip_in_reflectance": {"wavelength_nm": 430, "reflectance_percent": 47}, "interband_ε2": {"0.5 eV": 24, "0.75 eV": 30, "1 eV": 27, "1.25 eV": 27, "1.5 eV": 23, "2 eV": 21, "3 eV": 16, "5 eV": 8.3}, "colour_CIELAB": {"L*": 77, "a*": 0, "b*": 2, "C*": 2}, "sunlight_absorbed_by_an_opaque_piece_percent": 46, "daylight_through_a_10_nm_film_percent": 23, "width_of_hyperbolic_range_eV": 0.0, "absorption_of_a_small_sphere_in_water_um2_per_um3": {"400 to 700 nm": 13, "700 to 1350 nm": 5.5}, "mean_interband_ε2_from_800_to_2500_nm": 27}, "ground_state": {"method": "r²SCAN+rVV10", "program": "dft", "energy_above_hull_meV_per_atom": 56, "magnetic_order": "none"}, "notes_on_the_results": {"notes": ["The free electrons' plasma energy is 3.76 eV (2.7 along a, 4.1 along b and 4.3 along c). The plasmon is given for light polarised along c, where the crystal conducts best. That polarisation's ε₁ first rises through zero at 0.98 eV, but with an ε₂ of 18 that is too damped to count as a plasmon. The lowest zero that is sharp, or has little loss, is the plasmon at 13.64 eV.", "Up to 8 eV, the mean ε₂ of the transitions between bands has a local peak of 30 at 0.8 eV. For light polarised along c, the ε₂ of the transitions between bands is already over 1 at 0.3 eV, the lowest energy that is looked at, so no onset is given. A clear window, in which it stays under 1 just above the plasmon, is looked for only where the plasmon lies under 5 eV.", "At 633 nm, by axis, ε is 4.6 + 20i along a, −5.2 + 31i along b and 7.0 + 15i along c. Depending on the polarisation, it reflects 50% along a, 63% along b and 44% along c, a contrast of 20 points by the unrounded values.", "The absorption of a small sphere of it in water has no strong, clear peak between 0.5 and 5 eV, but rises to 62 μm² per μm³ by 5 eV. The sphere's plasmon needs ε₁ near −3.5 and a small ε₂.", "From 1.72 eV to 4.03 eV, ε₁ is negative for one polarisation and positive for another, and that is the widest of several such stretches. But to count as hyperbolic it has to be larger in size than ε₂ in both, and no such range is 0.05 eV wide. Within that stretch it comes nearest at 2.72 eV, where ε is 4.5 + 14i along a, −5.5 + 18i along b and 0.99 + 13i along c."]}, "run_times": {"this_property": ["r²SCAN+rVV10 single point with independent-particle optics (5 atoms, 450 k-points, 225-point k-mesh for the optics, 96 bands, k·p interpolation between the k-points): 69 s on 4 vCPUs (AMD EPYC)."]}}